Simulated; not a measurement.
{"formula": "Sc6C2NS2", "space_group": "C2/m", "property": "electric field gradients and quadrupole couplings", "method": {"name": "r²SCAN", "program": "dft", "known_error": "In our tests on 74 crystals, 83 quadrupole couplings of various elements lay typically 10% from the measured ones, and within 25% four times in five, though small ones can be far off."}, "notes": ["The gradients are for atoms at rest. Vzz is the tensor's principal value of largest size. A coupling is the size of eQVzz/h, for the isotope's tabulated quadrupole moment Q (Stone, IAEA, INDC(NDS)-0833, 2021). A site's number counts its element's sites in the structure's order."], "caution": "Some of these results are doubtful; see the notes after them.", "structure": {"cell": {"a": 5.86, "b": 10.109, "c": 6.161, "beta": 108.58}, "sites": [["Sc", "4i", 0.2624, 0, 0.7954], ["Sc", "8j", 0.2357, 0.1664, 0.2088], ["C", "4g", 0, 0.3317, 0], ["N", "2a", 0, 0, 0], ["S", "4h", 0, 0.1663, 0.5]], "relaxed_in": "r²SCAN", "starting_structure": "a calculated one from the Alexandria database"}, "values": {"sites": {"Sc1": {"Vzz_1e21_V_per_m2": 2.75, "asymmetry": 0.2, "Vzz_axis": "at 18° to its shortest bond (to N)", "isotope": "45Sc", "quadrupole_coupling_size_MHz": 14.6, "highest_NQR_line_MHz": 3.12}, "Sc2": {"Vzz_1e21_V_per_m2": -1.53, "asymmetry": 0.52, "Vzz_axis": "at 69° to its shortest bond (to C)", "isotope": "45Sc", "quadrupole_coupling_size_MHz": 8.16, "highest_NQR_line_MHz": 1.7}, "C": {"Vzz_1e21_V_per_m2": 0.34, "asymmetry": 0.25}, "N": {"Vzz_1e21_V_per_m2": 0.4, "asymmetry": 0.3, "isotope": "14N", "quadrupole_coupling_size_MHz": 0.197, "highest_NQR_line_MHz": 0.162}, "S": {"Vzz_1e21_V_per_m2": 0.49, "asymmetry": 0.28, "isotope": "33S", "quadrupole_coupling_size_MHz": 0.816, "highest_NQR_line_MHz": 0.413}}}, "ground_state": {"method": "r²SCAN", "program": "dft", "energy_above_hull_meV_per_atom": 6, "magnetic_order": "none"}, "notes_on_the_results": {"notes": ["At C, N and S, a coarser mesh of k-points may change the gradient by up to a quarter, or by 0.04 × 10²¹ V/m² where it is small."]}, "run_times": {"this_property": ["r²SCAN single point with electric field gradients, 2 runs (11 atoms): 12 s (567 k-points) and 16 s (1,210 k-points) on 16 vCPUs (AMD EPYC)."]}}